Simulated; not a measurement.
{"formula": "Co3MnS4", "space_group": "P-43m", "property": "infrared spectrum", "method": {"name": "r²SCAN+U (U = 2.3 eV on Co and 1.7 eV on Mn), from the harmonic vibrations at Γ and the Born charges, with those charges from Berry phases, and with the electronic permittivity in HSE06", "program": "dft", "known_error": "In our tests of r²SCAN on 200 measured infrared and Raman lines of 41 crystals, half of the frequencies were within 1.6% and nine in ten within 7%, soft ones worst, but no intensity was compared with a measurement; none of those tests was on a magnet or was in r²SCAN+U."}, "notes": ["By symmetry, the optical modes are A1 + E, seen in Raman spectra alone; 4T2, seen in both Raman and infrared spectra; and 2T1, seen in neither.", "Only a few kinds of bond are examined in naming a mode's motion, so it may also stretch others.", "The lines are at their harmonic, transverse frequencies. Stability away from Γ wasn't calculated. Intensities are areas, averaged over directions and for a mole of the formula as it's written. A relative one has the largest as 100, and is null where symmetry forbids the line. Only the main shares of the kinetic energy are given.", "The remaining notes are on the crystal's structure and ground state.", "r²SCAN's large moments can open a gap in a chalcogenide or pnictide of Fe, Co or Ni that is really a metal, as FeSe is, though a real gap may also be over twice as wide.", "r²SCAN can choose the wrong magnetic order, or give one to a crystal that really has none."], "structure": {"cell": {"a": 5.367}, "sites": [["Co", "3c", 0, 0.5, 0.5], ["Mn", "1b", 0.5, 0.5, 0.5], ["S", "4e", 0.2562, 0.2562, 0.2562]], "relaxed_in": "r²SCAN", "starting_structure": "a calculated one from the Alexandria database"}, "values": {"infrared_active_lines": 4, "strongest_line_cm-1": 284, "its_intensity_km_per_mol": 1213, "total_intensity_km_per_mol": 1496, "highest_polar_longitudinal_frequency_cm-1": 360, "lines": [{"frequency_cm-1": 104, "symmetry": "T1", "relative_intensity": null, "raman_active": false, "kinetic_energy": "Co 79%, S 21%"}, {"frequency_cm-1": 163, "symmetry": "T2", "relative_intensity": 5, "raman_active": true, "kinetic_energy": "Mn 49%, Co 28%, S 23%"}, {"frequency_cm-1": 192, "symmetry": "T2", "relative_intensity": 5, "raman_active": true, "kinetic_energy": "Co 71%, S 28%"}, {"frequency_cm-1": 261, "symmetry": "T1", "relative_intensity": null, "raman_active": false, "kinetic_energy": "S 79%, Co 21%", "motion": "stretches Co–S"}, {"frequency_cm-1": 279, "symmetry": "E", "relative_intensity": null, "raman_active": true, "kinetic_energy": "S 100%", "motion": "stretches Co–S"}, {"frequency_cm-1": 284, "symmetry": "T2", "relative_intensity": 100, "raman_active": true, "kinetic_energy": "S 58%, Co 40%", "motion": "stretches Co–S"}, {"frequency_cm-1": 302, "symmetry": "A1", "relative_intensity": null, "raman_active": true, "kinetic_energy": "S 100%", "motion": "stretches Mn–S"}, {"frequency_cm-1": 353, "symmetry": "T2", "relative_intensity": 13, "raman_active": true, "kinetic_energy": "S 55%, Mn 33%", "motion": "stretches Mn–S"}]}, "ground_state": {"method": "r²SCAN", "program": "dft", "energy_above_hull_meV_per_atom": 132, "magnetic_order": "ferrimagnetic"}, "notes_on_the_results": {"notes": ["In r²SCAN the gap is under 0.3 eV, so the crystal was relaxed again in r²SCAN+U, with a U of 2.3 eV on Co and 1.7 eV on Mn. These results are for that crystal, and the structure that is given is the one from which it began. The new cell is 9.1% larger, and its gap on the k-mesh is 1.45 eV. In our tests HSE06's electronic permittivity was 5% below the measured one in MnO, and 7 to 25% below PBEsol+U's in four oxides.", "The Born charges, as means over directions and each element's atoms, are 1.67 for Co, 1.03 for Mn and −1.51 for S. A line's dipole needn't follow from the mean Born charges, since their principal values run from 1.03 to 2.95 for Co and from −1.82 to −0.89 for S. A flat surface's strongest phonon polariton, at which the permittivity is −1, lies at 313 cm⁻¹.", "In r²SCAN+U the crystal relaxed again to a volume 9% larger than the given structure's. So the given structure's own values may differ."]}, "run_times": {"this_property": ["r²SCAN+U single point, 5 runs (8 atoms, spin-polarised): from 12 s (32 k-points, light settings) to 47 s (256 k-points) on 4 vCPUs (Intel Xeon), summing to 2.0 min.", "r²SCAN+U search for the lowest filling of the orbitals, 2 runs (8 atoms, 3×3×3 k-mesh, spin-polarised, light settings): 13 to 21 s each on 4 vCPUs (Intel Xeon).", "r²SCAN+U relaxation (8 atoms, 54 k-points, spin-polarised, 5 steps): 27 s on 4 vCPUs (Intel Xeon).", "r²SCAN+U single point with band energies, 2 runs (8 atoms, 256 k-points, spin-polarised): 25 s (bands at 15 k-points) and 67 s (bands at 36 k-points) on 4 vCPUs (Intel Xeon).", "r²SCAN+U finite-difference Γ-point phonons with their ground state (8 atoms, 5×5×5 k-mesh, spin-polarised): 2.9 min on 16 vCPUs (Intel Xeon).", "r²SCAN+U single point with Berry-phase polarisation, 6 runs (8 atoms, 6×6×6 k-mesh, spin-polarised): 21 s to 1.9 min each on 4 vCPUs (Intel Xeon), summing to 6.2 min.", "HSE06 single point (8 atoms, 32 k-points, spin-polarised): 65 s on 16 vCPUs (Intel Xeon).", "HSE06 DFPT permittivity and Born charges with their ground state (8 atoms, 32 k-points, further k-points of its own for the field's response, spin-polarised): 2.7 min on 16 vCPUs (Intel Xeon).", "Together these used 2.5 vCPU-hours."]}}